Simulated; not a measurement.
{"formula": "Bi3ScO6", "space_group": "R-3", "property": "surface energy and band edges", "of": {"face": "(1 0 -1 1)", "terminations": ["O, with Bi at 0.32 Å and O at 0.51 Å beneath it as cut", "O, with Bi at 0.37 Å beneath it as cut"]}, "method": {"name": "r²SCAN on a slab", "program": "dft"}, "notes": ["The cut breaks 10.6 Bi–O (2.13 to 2.68 Å) and 2.1 Sc–O (2.12 Å) bonds per nm², besides 2.1 Bi–O (2.84 Å) contacts, for the two new faces together.", "The slab's two sides differ, so its energy and stress are their means, and any pair of numbers is in the order of the terminations.", "The slab is bare and stoichiometric. A learned potential (PET-OMat) chose its cut.", "The values leave out spin–orbit coupling.", "The remaining notes are on the crystal's structure and ground state.", "With spin–orbit coupling a gap in r²SCAN is usually too narrow, so it needn't be nearer the real one than the gap without."], "caution": "Some of these results are doubtful; see the notes after them.", "structure": {"cell": {"a": 10.219, "c": 10.647}, "sites": [["Bi", "18f", 0.0488, 0.2577, 0.2023], ["Sc", "3a", 0, 0, 0], ["Sc", "3b", 0, 0, 0.5], ["O", "18f", 0.0213, 0.1723, 0.8767], ["O", "18f", 0.0533, 0.1965, 0.3928]], "relaxed_in": "r²SCAN", "starting_structure": "a calculated one from the Alexandria database", "slab": {"atoms": 60, "thickness_A": 20.4, "surface_cell": {"a": 6.89, "b": 6.89, "gamma": 95.8}}}, "values": {"mean_surface_energy_J_per_m2": null, "ionisation_energy_eV": null, "electron_affinity_eV": null}, "ground_state": {"method": "r²SCAN", "program": "dft", "energy_above_hull_meV_per_atom": 59, "magnetic_order": "none"}, "notes_on_the_results": {"notes": ["As cut, the slab has an electric field inside, from a polar cut or from charge that passes between its sides, and it wasn't relaxed. Another termination of this face needn't have one. Such a field tilts a slab's levels, and makes its energy depend on its thickness. So its figures are unreliable, and none is given as a value.", "The remaining notes are on the crystal's structure and ground state.", "Without spin–orbit coupling, a wide gap in r²SCAN of an oxide of Bi is typically within about 10% of the measured edge of absorption."], "on_the_method": {"known_error": "None applies, since it gives no value."}}, "run_times": {"this_property": ["The learned potential PET-OMat, first guess at the structure, which DFT may not use (20 atoms): 9 s on 4 vCPUs (AMD EPYC).", "The learned potential PET-OMat, screening and relaxations of candidate slabs, 4 runs (at most 128 atoms): from 1.7 min (1 face) to 8.8 min (14 faces) on 16 vCPUs, summing to 15 min.", "r²SCAN relaxation in a fixed cell, 2 runs (cell with vacuum): 4 s (60 atoms, 6 k-points, 9 steps) and 5 s (80 atoms, 4 k-points, 6 steps) on one H100 GPU.", "r²SCAN single point, 6 runs: from 10 s (20 atoms, 36 k-points) to 1.7 min (80 atoms, 4 k-points, cell with vacuum) on 4 vCPUs, summing to 3.5 min.", "r²SCAN relaxation in a fixed cell, 4 runs (cell with vacuum): from 57 s (80 atoms, 6 k-points, 9 steps) to 3.5 min (100 atoms, 6 k-points, 15 steps) on 16 vCPUs (Intel Xeon), summing to 8.1 min.", "r²SCAN single point, 11 runs: from 8 s (60 atoms, 4 k-points, cell with vacuum) to 3.7 min (60 atoms, 64 k-points, cell with vacuum) on 16 vCPUs, summing to 14 min.", "r²SCAN single point with band energies, 3 runs (cell with vacuum): from 68 s (80 atoms, 9 k-points, bands at 17 k-points) to 4.3 min (120 atoms, 4 k-points, bands at 14 k-points) on 16 vCPUs (Intel Xeon), summing to 7.4 min.", "r²SCAN single point with band energies, 2 runs (20 atoms, bands at 1 k-point): 9 s (3×3×3 k-mesh) and 12 s (54 k-points) on 4 vCPUs (Intel Xeon).", "HSE06 single point with band energies (20 atoms, 54 k-points, bands at 1 k-point): 44 s on 16 vCPUs (AMD EPYC).", "HSE06 single point, 2 runs (4 k-points, cell with vacuum): 45 s (60 atoms) and 2.2 min (80 atoms) on 16 vCPUs (AMD EPYC).", "Together these used 13 vCPU-hours and 9 s of an H100.", "These runs were for 5 cuts of its faces together."]}}